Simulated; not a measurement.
{"formula": "Ga2Si2O7", "space_group": "P2_1/c", "property": "Bader charges", "method": {"name": "r²SCAN, with Bader's analysis of the density", "program": "our DFT code", "known_error": "In our tests on over 100 crystals, our DFT code's and VASP's mean charges of an element differed by 0.01 e in the median, and by about 0.3 e at most, in perchlorates, where our DFT code's match a calculation with all the electrons."}, "notes": ["Sites are numbered by element in the order of the structure's list, and are given only where an element's atoms differ by 0.05 e or more.", "A Bader charge is not an oxidation state: in a salt it's usually smaller, and in an alloy it also counts how the atoms share the space.", "Our own script averages the atoms' charges, and gives any maximum of the density on a bond between two like atoms of a non-metal or metalloid to those atoms.", "The remaining notes are on the crystal's structure and ground state.", "The gap in r²SCAN is typically 20 to 30% too narrow, by our tests."], "caution": "The crystal's structure or ground state is in some doubt; see the notes after the results.", "values": {"mean_charges_e": {"Ga": 2.05, "Si": 3.34, "O": -1.54}, "charges_of_unlike_sites_e": {"O1": -1.7, "O2": -1.51, "O3": -1.52, "O4": -1.51}, "mean_basin_volumes_Å3": {"Ga": 7.9, "Si": 2.7, "O": 14.2}}, "structure": {"cell": {"a": 4.739, "b": 9.414, "c": 5.525, "beta": 102.29}, "sites": [["Ga", "4e", 0.3487, 0.1823, 0.6462], ["Si", "4e", 0.1519, 0.6014, 0.332], ["O", "2a", 0, 0, 0], ["O", "4e", 0.103, 0.2091, 0.3102], ["O", "4e", 0.2991, 0.5085, 0.1505], ["O", "4e", 0.4043, 0.7018, 0.5019]], "relaxed_in": "r²SCAN", "starting_structure": "a calculated one from the Alexandria database"}, "ground_state": {"method": "r²SCAN", "program": "our DFT code", "energy_above_hull_meV_per_atom": 32, "magnetic_order": "none"}, "notes_on_the_results": {"notes": ["The remaining notes are on the crystal's structure and ground state.", "Learned potentials relaxed some other structures of this formula and put them higher, and DFT didn't calculate them, so one may still be lower."]}, "run_times": {"this_property": ["Our DFT code, r²SCAN single point with Bader charges (22 atoms, 168 k-points): 12 s on 16 vCPUs (Intel Xeon)."]}}